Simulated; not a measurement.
{"formula": "BiPS4", "space_group": "Ibca", "property": "the gap and the moments in a hybrid functional", "method": {"name": "a hybrid functional, starting from the crystal as relaxed in r²SCAN+rVV10", "program": "dft", "settings": {"hybrid": "r2SCAN0"}, "run_in": "r²SCAN0", "as_run": ["The DFT code calculated the crystal as relaxed in r²SCAN+rVV10, with no atom moved, in r²SCAN0, which has 25% exact exchange at every range, with the rest of exchange and correlation from r²SCAN."], "in_general": "Bands and any moments are made self-consistent in the hybrid from the ground state's magnetic order, with atoms held and without spin–orbit coupling. The less a crystal screens, the more exact exchange it needs. In our tests against 125 nonmagnetic solids' measured gaps, HSE06 was mostly nearer where PBE0 gave under 5 eV, which averaged 0.5 too wide. PBE0 was nearer above. Beyond 6.5 eV both fell short. The DFT code gives the levels and the moments, and our own scripts find the band edges among them.", "caveats": ["Spin–orbit coupling, which is left out, may narrow this gap. In our tests on 266 insulators with bismuth, pooled over methods from PBE and r²SCAN to hybrids and G₀W₀, it took 0.45 eV off the gap in the median, and up to 1.7."]}, "notes": ["The DFT code calculated the crystal as relaxed in r²SCAN+rVV10, with no atom moved, in r²SCAN0, which has 25% exact exchange at every range, with the rest of exchange and correlation from r²SCAN."], "values": {"band_gap_by_r²SCAN0_in_eV": 3.14}, "structure": {"cell": {"a": 11.058, "b": 10.6, "c": 19.535}, "sites": [["Bi", "8e", 0, 0.25, 0.1059], ["Bi", "8e", 0, 0.25, 0.3624], ["P", "8c", 0.0366, 0, 0.25], ["P", "8d", 0.25, 0.2814, 0], ["S", "16f", 0.0707, 0.0046, 0.6646], ["S", "16f", 0.0958, 0.1108, 0.4964], ["S", "16f", 0.1409, 0.1584, 0.2578], ["S", "16f", 0.2404, 0.1738, 0.0864]], "relaxed_in": "r²SCAN+rVV10", "starting_structure": "a measured one from the Crystallography Open Database"}, "notes_on_the_results": {"notes": ["Band gap (r²SCAN0): 3.14 eV, direct, at the zone-boundary point k = (0, 0, 1). Spin–orbit coupling, which is left out, may narrow this gap. In our tests on 266 insulators with bismuth, pooled over methods from PBE and r²SCAN to hybrids and G₀W₀, it took 0.45 eV off the gap in the median, and up to 1.7. r²SCAN+rVV10's own gap is 1.78 eV, and direct. Here k is in the reciprocal axes of the conventional cell."]}, "run_times": {"this_calculation": ["r²SCAN0 single point with band energies (48 atoms, 9 k-points, bands at 6 k-points): 68 s on 32 vCPUs (AMD EPYC)."]}}